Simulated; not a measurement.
{"formula": "Y3ZnAl3", "space_group": "C2/m", "property": "magnetic ground state among collinear orders", "method": {"name": "r²SCAN", "program": "dft", "known_error": "On metals with no moment on V to Ni or in an f shell in our tests, it told rightly whether a magnet has a net moment or is an antiferromagnet in 4 of 7, gave moments to 7 of 18 that have no magnetic order, and made weak magnets' moments several times too large. Its competing phases and elements may have used any of our builds. Put on one zero, their energies agreed within 0.13 meV per atom in nine of ten, but about one magnetic run in fifty ended in another state."}, "notes": ["The moments are spins alone, and a site's is that within a sphere whose radius is about 0.4 of its atom's shortest bond.", "A label such as Y1 counts that element's sites, in the structure's order.", "The polarisation is averaged over about 0.1 eV."], "caution": "Some of these results are doubtful; see the notes after them.", "structure": {"cell": {"a": 10.856, "b": 4.432, "c": 14.402, "beta": 110.04}, "sites": [["Y", "4i", 0.037, 0, 0.3824], ["Y", "4i", 0.1018, 0, 0.9209], ["Y", "4i", 0.2437, 0, 0.2236], ["Zn", "4i", 0.2529, 0, 0.6059], ["Al", "4i", 0.3668, 0, 0.4565], ["Al", "4i", 0.3914, 0, 0.9244], ["Al", "4i", 0.46, 0, 0.7648]], "relaxed_in": "r²SCAN", "starting_structure": "a calculated one from the Alexandria database"}, "values": {"magnetic_order": "ferromagnetic", "kind_of_order_is_decided_in_this_method": true, "net_moment_μB_per_formula_unit": 0.71, "magnetisation_T": 0.051, "site_moments_μB": {"Y1": 0.04, "Y2": 0.12, "Y3": 0.11}, "spin_polarisation_at_fermi_level_percent": 25, "list_of_orders": [{"order": "parallel spins", "energy_meV_per_magnetic_atom": 0}, {"order": "no moments", "energy_meV_per_magnetic_atom": 23}]}, "ground_state": {"method": "r²SCAN", "program": "dft", "energy_above_hull_meV_per_atom": 6}, "notes_on_the_results": {"notes": ["By their coarse meshes of k-points, the list's energies can be several meV off.", "DFT often gives a metal weak moments that the real one lacks, so this one's may not be real.", "This is the lowest state found from seven collinear starts. The list's distances and energies, per magnetic atom, are from rougher runs with fewer k-points, on the structure relaxed from parallel spins. With the two compared states relaxed and with the full k-points, the best other state lies 19.7 meV per magnetic atom higher. The atoms that count as magnetic here are 2/3 of the Y."]}}